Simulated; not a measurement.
{"formula": "Pt2SbTe3", "space_group": "P-3m1", "property": "optical response and colour of a metal", "method": {"name": "r²SCAN+rVV10", "program": "dft", "known_error": "In our tests on 21 metals, its reflectance near 633 nm missed the measured one by 4 percentage points in the median, but by 19 to 28 in copper, TiN and AuAl₂, and in an earlier test by 38 in VN."}, "notes": ["The spectrum is that of independent particles, without local fields or spin–orbit coupling. The free electrons' damping isn't calculated, but taken as 0.1 eV. The transitions between bands are smeared by 0.1 eV, and their lifetimes, which would smooth peaks and dips, are left out.", "A reflectance is a flat surface's at normal incidence, and the colour is that of its mirror reflection in daylight. They and ε are means over polarisations. The film is free-standing and has that mean ε, and the sunlight is AM1.5G. The sphere is far smaller than the wavelength, and a value for a range is a mean over photon energy. The dip is the lowest clear local minimum from 390 to 750 nm, and its place is only rough.", "Local fields would change ε most for light polarised perpendicular to its layers.", "The lowest plasmon is taken as the first energy at which ε₁ rises through zero with an ε₂ under 2, or under 5 if that zero is sharp. The strongest peak of energy loss can lie far higher. Over 8 eV ε₁ often grazes zero, so the plasmon can be many eV wide, and another zero could have counted. Its energy hasn't been tested against measurement."], "structure": {"cell": {"a": 8.087, "c": 5.18}, "sites": [["Pt", "1a", 0, 0, 0], ["Pt", "3e", 0.5, 0, 0], ["Sb", "2d", "1/3", "2/3", 0.2723], ["Te", "6i", 0.1702, 0.8298, 0.7433]], "relaxed_in": "r²SCAN+rVV10", "starting_structure": "a calculated one from the Alexandria database"}, "values": {"unscreened_plasma_energy_of_free_electrons_eV": 4.76, "least_unscreened_plasma_energy_over_polarisations_eV": 3.89, "polarisation_of_plasmon_and_onset": "across c", "lowest_plasmon_eV": 18.84, "interband_onset_eV": null, "reflectance_percent": {"450 nm": 62, "550 nm": 62, "633 nm": 58, "650 nm": 58}, "permittivity_at_633_nm": {"ε1": -1.9, "ε2": 24}, "dip_in_reflectance": {"wavelength_nm": 660, "reflectance_percent": 58}, "interband_ε2": {"0.5 eV": 48, "0.75 eV": 49, "1 eV": 42, "1.25 eV": 43, "1.5 eV": 32, "2 eV": 24, "3 eV": 13, "5 eV": 6.1}, "plasmonic_quality_−ε1/ε2_at_633_nm": 0.08, "colour_CIELAB": {"L*": 82, "a*": -2, "b*": 0, "C*": 2}, "sunlight_absorbed_by_an_opaque_piece_percent": 36, "daylight_through_a_10_nm_film_percent": 18, "width_of_hyperbolic_range_eV": 0.0, "absorption_of_a_small_sphere_in_water_um2_per_um3": {"400 to 700 nm": 14, "700 to 1350 nm": 4.1}, "mean_interband_ε2_from_800_to_2500_nm": 44}, "ground_state": {"method": "r²SCAN+rVV10", "program": "dft", "energy_above_hull_meV_per_atom": 42, "magnetic_order": "none"}, "notes_on_the_results": {"notes": ["The free electrons' plasma energy is 4.76 eV (5.1 across c and 3.9 along c). The plasmon is given for light polarised across c, where the crystal conducts best. With the transitions between bands, the lowest plasmon lies at 18.84 eV, where that polarisation's ε₁ rises through zero and ε₂, with the free electrons' part, is 0.56.", "For light polarised across c, the ε₂ of the transitions between bands is already over 1 at 0.3 eV, the lowest energy that is looked at, so no onset is given. A clear window, in which it stays under 1 just above the plasmon, is looked for only where the plasmon lies under 5 eV.", "At 633 nm, by axis, ε is −4.0 + 23i across c and 2.2 + 25i along c. Depending on the polarisation, it reflects 59% across c and 56% along c, a contrast of 3 points.", "The absorption of a small sphere of it in water has no strong, clear peak between 0.5 and 5 eV, but rises to 82 μm² per μm³ by 5 eV. The sphere's plasmon needs ε₁ near −3.5 and a small ε₂.", "From 0.84 eV to 1.38 eV, ε₁ is negative for one polarisation and positive for another, and that is the widest of several such stretches. But to count as hyperbolic it has to be larger in size than ε₂ in both, and no such range is 0.05 eV wide. Within that stretch it comes nearest at 1.04 eV, where ε is −10 + 49i across c and 7.1 + 33i along c."]}, "run_times": {"this_property": ["r²SCAN+rVV10 single point with independent-particle optics (12 atoms, 243 k-points, 202 bands, k·p interpolation between the k-points): 2.4 min on 4 vCPUs (AMD EPYC)."]}}